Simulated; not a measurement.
{"formula": "Ti0.75V0.25Au4", "space_group": "I4/m", "property": "random alloy", "of": {"alloy": "Ti1-xVxAu4", "x": 0.25}, "method": {"name": "r²SCAN on a special quasirandom cell of 80 atoms, at 0 K and without the entropy of mixing", "program": "The DFT code, and icet 4.0 for the arrangement", "known_error": "We have no test on such alloys, and in our tests on eight alloys of two metals, the mixing energy missed the measured or fitted one by 17 meV per atom on average, and by 48 in Cu–Au."}, "notes": ["In our tests on small cells of metals, the k-points left errors of up to 4 meV per atom in the mixing energy. That couldn't be checked here, and the error may be larger.", "In our tests two codes' mixing energies differed by up to 1.3 meV per atom, which here would be 0.03 eV in the interaction parameter.", "In our tests on metals, r²SCAN made strong magnets' moments 14% too large on average, and gave moments to many that have no magnetic order, which can also shift a mixing energy.", "The cell holds only 4 V atoms, so it is a rough stand-in for a random alloy.", "The distances are means over each shared site's 12 nearest atoms.", "The formation energy is relative to ω-Ti (lower in r²SCAN than its usual form), bcc V and fcc Au.", "Our list of phases has no other structure of this formula, so none was compared."], "structure": {"cell": {"a": 6.525, "c": 3.984}, "sites": [[{"Ti": 0.75, "V": 0.25}, "2a", 0, 0, 0], ["Au", "8h", 0.2063, 0.3955, 0]], "relaxed_in": "r²SCAN", "starting_structure": "one between the relaxed TiAu4 and VAu4, both begun in the structure of TiAu4, which is a calculated one from the Materials Project"}, "values": {"mixing_energy_meV_per_atom": -1.7, "interaction_parameter_eV_per_shared_site": -0.046, "formation_energy_eV_per_atom": -0.254, "net_spin_moment_μB_per_atom": null, "mean_sizes_of_spin_moments_in_atomic_spheres_μB": {"Ti": 0.08, "V": 2.34}, "density_g_per_cm3": 16.38, "volume_Å3_per_atom": 16.96, "volume_above_vegards_law_percent": -0.2, "mean_nearest_neighbour_distances_Å": {"Ti–Au": 2.87, "V–Au": 2.88}}, "ground_state": {"method": "r²SCAN", "program": "dft", "energy_above_hull_meV_per_atom": 2}, "notes_on_the_results": {"notes": ["Among measured and predicted phases the hull is of TiAu4 (I4/m), VAu3 (P4/mmm) and Au, and lies 4 meV per atom below the end members in this structure, from which the mixing energy is taken.", "The cell's spins were started in the antiferromagnetic order that was found for VAu4. No other start was tried, so a lower state may exist, and a real alloy's spins may be disordered. The mixing energy is taken from each end member's own lowest state, which for TiAu4 is antiferromagnetic.", "The cell's net moment of 0.06 μB per atom doesn't count as a value, since it depends on how this one arrangement shares the atoms between the two directions of spin.", "The structure is the supercell's average, in TiAu4's symmetry, and the atoms lie up to 0.03 Å from its sites. A learned potential took the relaxation's first steps, and DFT finished it."]}, "run_times": {"this_property": ["r²SCAN single point, 16 runs: from 8 s (5 atoms, 96 k-points, spin-polarised) to 45 s (10 atoms, 250 k-points, spin-polarised, light settings) on 4 vCPUs, summing to 5.2 min.", "r²SCAN single point, 12 runs (spin-polarised): from 12 s (10 atoms, 324 k-points, light settings) to 2.2 min (10 atoms, 640 k-points) on 16 vCPUs (AMD EPYC), summing to 6.5 min.", "r²SCAN single point (80 atoms, 80 k-points, spin-polarised): 22 min on 32 vCPUs (AMD EPYC).", "r²SCAN relaxation, 7 runs (spin-polarised): from 9 s (5 atoms, 500 k-points, 5 steps) to 32 s (10 atoms, 280 k-points, 5 steps) on 16 vCPUs, summing to 2.1 min.", "r²SCAN relaxation (80 atoms, 36 k-points, spin-polarised, 4 steps): 17 min on 32 vCPUs (AMD EPYC).", "r²SCAN single point with band energies, 2 runs (10 atoms, spin-polarised): 19 s (648 k-points, bands at 189 k-points) and 48 s (640 k-points, bands at 347 k-points) on 16 vCPUs (AMD EPYC).", "r²SCAN single point with density of states (10 atoms, 128 k-points, 1,024-point k-mesh for the density of states, spin-polarised): 14 s on 16 vCPUs (AMD EPYC).", "r²SCAN+SOC single point with density of states (10 atoms, 128 k-points, 1,024-point k-mesh for the density of states): 2.8 min on 16 vCPUs (AMD EPYC).", "The learned potential PET-OMat, first guess at the structure, which DFT may not use (5 atoms): 8 s on 4 vCPUs (Intel Xeon).", "The learned potential PET-OMat, relaxations of the shaken end members, with the choice of their supercell (80 atoms): 33 s on 4 vCPUs (AMD EPYC).", "icet and the learned potential PET-OMat, search for a special quasirandom structure, and its relaxation to start DFT from (80 atoms): 20 s on 4 vCPUs (AMD EPYC).", "Together these used 25 vCPU-hours.", "Of these, the runs added for a random alloy's supercell (methods run: r²SCAN, a learned potential) used 24 vCPU-hours.", "A calculation may also rest on runs that weren't added for it.", "Its runs, timed or not, include those on its pure end members."]}}